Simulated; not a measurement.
{"formula": "MgBeSn2P4", "space_group": "I-4", "property": "piezoelectric response", "method": {"name": "r²SCAN, from the Berry phases and stresses of strained cells, the Born charges and the vibrations at Γ, at 0 K", "program": "dft", "known_error": "In our tests of r²SCAN on three crystals like wurtzite, d₃₃ was 2 to 20% from the measured one, and a soft crystal's coefficients, or those whose electrons' and atoms' parts largely cancel, can be much further off."}, "notes": ["The coefficients are the independent ones of one domain, in Voigt's notation, with x along a and y in the plane of a and b. e is for a held strain, and d for a free crystal.", "The values leave out spin–orbit coupling.", "The remaining notes are on the crystal's structure and ground state.", "The gap in r²SCAN is typically 20 to 30% too narrow, by our tests."], "caution": "Some of these results are doubtful; see the notes after them.", "structure": {"cell": {"a": 5.613, "c": 11.34}, "sites": [["Mg", "2a", 0, 0, 0], ["Be", "2c", 0, 0.5, 0.25], ["Sn", "2b", 0, 0, 0.5], ["Sn", "2d", 0, 0.5, 0.75], ["P", "8g", 0.2251, 0.2739, 0.1346]], "relaxed_in": "r²SCAN", "starting_structure": "a calculated one from the Open Quantum Materials Database"}, "values": {"largest_longitudinal_e_C_per_m2": 0.04, "largest_longitudinal_d_pC_per_N": 0.5, "largest_shear_d_pC_per_N": 1.2, "size_of_hydrostatic_d_pC_per_N": 0.0, "largest_longitudinal_g_mV_m_per_N": 5.0, "largest_thickness_coupling_k2_percent": 0.0, "largest_shear_thickness_coupling_k2_percent": 0.0, "largest_clamped_film_e31f_C_per_m2": 0.05, "largest_harvesting_figure_GPa": 0.0, "e_C_per_m2": {"e14": 0.04, "e15": -0.02, "e31": -0.03, "e36": 0.01}, "d_pC_per_N": {"d14": 0.9, "d15": -0.4, "d31": -0.6, "d36": 0.1}, "elastic_constants_GPa": {"C11": 103, "C12": 52.4, "C13": 52.5, "C33": 113, "C44": 50.8, "C66": 50.9, "C16": -0.8}}, "ground_state": {"method": "r²SCAN", "program": "dft", "energy_above_hull_meV_per_atom": 30, "magnetic_order": "none"}, "notes_on_the_results": {"notes": ["The longitudinal e is largest in size along (x, y, z) = (0.38, 0.72, 0.58), at +0.04 C/m². Of that, −0.51 comes from the electrons with the atoms held, and +0.55 from the atoms' shifts.", "A plate's most nearly longitudinal thickness vibration has a coupling k² of under 0.1%, however the plate is cut. A shear thickness vibration's k² is under 0.1% in any cut.", "In a film that its substrate holds in the plane, the transverse coefficient e₃₁,f, which is the charge on its faces for a stretch in the plane, is up to 0.05 C/m² in size, with the film's normal along (x, y, z) = (0.20, 0.81, 0.54). With that normal, e₃₁,f is −0.05 C/m² for a stretch along (x, y, z) = (0.75, 0.22, −0.62), against −0.01 for one across that. Of the −0.05, +0.33 comes from the electrons with the atoms held, and −0.38 from the atoms' shifts. The harvesting figure e₃₁,f²/ε is under 0.1 GPa.", "In size, the largest longitudinal d is 0.5 pC/N, along (x, y, z) = (0.31, 0.76, 0.58). The largest voltage coefficient g of a plate with electrodes on its faces, which is d over the free crystal's permittivity, both along its normal, is 5.0 mV m/N, along (x, y, z) = (0.31, 0.76, 0.57). The largest shear coefficient of any cut is 1.2 pC/N in size, with the field along c, and the shear in the plane normal to the field. The crystal isn't polar, so an equal pressure on all sides gives no polarisation.", "No total e here reaches 0.1 C/m², and two programs' values can differ by 0.02 C/m², so e and the figures that follow from it are rough."]}, "run_times": {"this_property": ["r²SCAN DFPT Γ-point phonons, permittivity and Born charges with their ground state (8 atoms, 75 k-points, further k-points of its own for the field's response): 62 s on 4 vCPUs (Intel Xeon Platinum 8488C).", "r²SCAN single point with Berry-phase polarisation, 5 runs (8 atoms, 6×6×6 k-mesh): 21 to 46 s each on 4 vCPUs (AMD EPYC), summing to 3.0 min.", "Together these used 16 vCPU-minutes."]}}